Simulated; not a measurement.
{"material": "amorphous SiO₂/largely crystalline HfO₂ with an oxide layer of 75% Nb and 25% Li", "family": "dipole layers between amorphous silica and largely crystalline hafnia", "design": {"dopant": "Li", "codopant": "Nb", "share": 75}, "added_cations_1e14_per_cm2": {"Li": 1.81, "Nb": 5.44}, "method": "Learned potentials made this structure. NEP89 quenched the two films, and PET-MAD relaxed them, and then, with every mass set to 25 u, melted the middle of the stack at 5000 K, held it at 3200 K for 4.5 ps, cooled it to 1400 K in 9 ps and then to 100 K, and relaxed it. r²SCAN at 500 eV (PAW, Γ point, dipole correction) then relaxed it for up to 12 steps, towards 0.12 eV/Å. Atoms tagged 0 stayed where the potentials put them, and those tagged 2 moved as one body. The undoped stacks' and crystalline oxides' values were calculated beforehand in the DFT code, with the same PAW files. A threshold shift is the vacuum step of a blank, which is the same stack with a layer of HfO₂, less this stack's.", "check_against_measurements": "This method missed its check: for six elements, differences between mean shifts were 0.32 V off, where 0.25 was allowed and predicting no change gives 0.44. That supports a large change's direction, and not its size. The other quantities are unchecked. No measured shift was compared for Li. No measured shift was compared for Nb.", "limits": "There is no silicon channel, gate metal or fixed charge, and the layer was put at the interface by hand. The potentials have no explicit long-range electrostatics. PET-MAD's energies favour large dipoles more than r²SCAN's do, so it probably exaggerates differences between layers. The slab's free faces can set its gap. The melt's height is fixed by an assumed volume for each oxide, which the added thickness mostly repeats.", "note": "This is one small glass. Its step scatters from glass to glass by 0.6 to 1.2 V, depending on the layer, so only the mean of many is a prediction. A state's shares are as the DFT code divides it among the atoms, and another division would give other shares.", "zero_of_the_shifts": "The blank only adds HfO₂ to HfO₂, which should shift nothing, yet its vacuum step lies 0.26 ± 0.05 V from that of the stack with no layer, for an unknown cause. So the zero of these shifts is unsure by about that much, and those from the blank were mostly more negative than the measured ones.", "threshold_shift_of_all_cells_V": {"mean": -0.38, "standard_error": 0.066, "cells": 128, "mean_from_the_stack_with_no_layer": -0.116}, "r2SCAN": {"vacuum_step_hafnia_less_silica_eV": -0.466, "slab_gap_eV": 3.096, "highest_filled_state_shares": {"O": 0.96, "Si": 0.0, "Hf": 0.04, "Nb": 0.0, "Li": 0.0}, "lowest_empty_state_shares": {"O": 0.34, "Si": 0.0, "Hf": 0.07, "Nb": 0.59, "Li": 0.0}, "threshold_shift_V": -0.589, "largest_force_left_eV_per_angstrom": 0.103, "dopants": {"Li": {"effective_coordination_number": 2.81, "oxygen_bond_angstrom": 1.984, "share_of_its_oxygens_on_Si": 0.33, "share_of_its_oxygens_on_Hf": 0.5}, "Nb": {"effective_coordination_number": 4.91, "oxygen_bond_angstrom": 1.932, "share_of_its_oxygens_on_Si": 0.3, "share_of_its_oxygens_on_Hf": 0.73}}, "Si_O_Si_bridges": 41, "oxygens_on_one_Si": 14, "O_O_bonds": 0}, "structure_from_the_learned_potentials": {"cell_angstrom": [10.5, 10.5, 29.0], "elements": "O Si O O O Si Si Si Si O O Si O O Si O O Si O O O Si O O O O O Si Si Si O O O O O Si O Si O Si O O O Si Si O O O Si Si O O Si O Si O O O O O O Si O O Si O O O O O O Si Hf O O Hf O Hf O Hf O O Hf O Hf O O O O O Hf Hf Hf O O Hf O O O Hf O Hf O Hf O O O O Hf Hf Hf Hf O Hf O O O Hf O O O O O Hf O Hf O O O O Hf O O O O Hf O O O O O Hf O O O O Nb O O O O O O O O Nb Nb O O Li O O O Nb O Nb Nb Li", "tags": "000101101000011110101101111000110100010111000001100111101000011001010111222211211122221111112221221122221111221112222112212122111112211121222211111111111111111111111111", "positions_angstrom": [[9.705, 2.914, 5.143], [5.353, 4.503, 6.554], [2.316, 9.972, 5.667], [5.998, 3.741, 10.5], [0.91, 6.389, 7.483], [9.313, 9.399, 10.641], [5.178, 10.487, 11.624], [0.956, 6.766, 5.884], [1.61, 8.482, 10.827], [6.154, 0.969, 7.749], [7.594, 1.298, 5.581], [10.492, 2.656, 8.293], [0.578, 3.699, 7.198], [7.998, 8.492, 10.176], [4.685, 2.778, 10.735], [2.037, 4.809, 9.342], [1.886, 9.971, 10.168], [9.18, 1.547, 5.919], [5.179, 1.637, 11.789], [6.654, 5.392, 6.174], [1.03, 5.59, 11.594], [1.884, 1.704, 15.428], [1.204, 1.643, 8.671], [1.211, 3.052, 11.336], [8.135, 8.875, 14.409], [8.922, 2.599, 16.335], [9.226, 6.166, 10.065], [7.882, 5.614, 7.18], [3.874, 9.891, 6.204], [2.011, 6.292, 8.669], [0.007, 8.339, 10.7], [6.548, 6.248, 9.905], [5.508, 2.968, 6.036], [9.291, 6.953, 12.58], [10.183, 0.298, 5.57], [0.75, 9.684, 6.133], [4.953, 0.424, 5.501], [7.957, 7.006, 9.485], [9.308, 1.839, 7.518], [1.99, 4.389, 10.921], [9.827, 0.098, 9.711], [2.82, 0.862, 14.425], [0.666, 5.363, 5.061], [6.073, 1.426, 6.183], [3.725, 6.947, 6.366], [9.153, 5.271, 6.335], [5.13, 4.514, 8.175], [3.581, 3.946, 11.28], [9.853, 5.814, 11.557], [10.303, 4.247, 5.876], [4.221, 5.457, 5.909], [9.796, 3.085, 9.693], [0.857, 0.117, 9.08], [9.694, 1.726, 12.219], [6.316, 4.739, 9.279], [3.804, 10.355, 7.768], [9.351, 4.312, 11.915], [2.442, 7.147, 5.43], [4.506, 8.368, 6.129], [0.769, 9.697, 7.766], [0.193, 8.203, 5.667], [9.363, 3.817, 17.292], [8.072, 6.597, 15.743], [7.91, 7.113, 7.83], [4.909, 0.551, 8.718], [0.356, 1.703, 14.922], [7.689, 4.542, 8.401], [4.289, 1.958, 9.383], [3.37, 6.848, 7.963], [2.102, 7.314, 9.884], [8.924, 9.77, 12.147], [10.067, 2.971, 11.315], [0.885, 6.647, 23.501], [0.877, 2.645, 21.932], [0.885, 5.17, 22.117], [4.383, 1.393, 23.513], [5.157, 2.575, 15.31], [10.141, 0.99, 17.41], [2.634, 5.496, 23.933], [0.849, 4.18, 19.68], [0.16, 3.065, 18.103], [0.209, 7.489, 15.499], [6.132, 4.056, 22.407], [6.135, 0.245, 23.939], [0.881, 1.39, 23.512], [7.881, 10.424, 22.118], [4.397, 3.798, 18.116], [2.675, 3.815, 20.298], [2.702, 5.97, 16.474], [2.389, 3.184, 15.716], [6.045, 5.29, 18.557], [4.397, 2.761, 19.786], [7.883, 6.646, 23.503], [4.38, 7.894, 21.925], [0.883, 10.425, 22.111], [7.868, 2.632, 19.805], [2.632, 2.687, 23.887], [7.878, 2.646, 21.927], [1.783, 0.881, 16.887], [8.842, 8.321, 16.371], [6.135, 7.936, 23.88], [7.882, 1.395, 23.511], [4.384, 10.421, 22.124], [2.633, 4.055, 22.411], [7.549, 8.978, 17.843], [8.772, 1.158, 18.894], [2.5, 9.207, 20.113], [7.519, 6.345, 19.311], [6.133, 9.308, 22.408], [9.632, 9.311, 22.397], [4.014, 7.658, 16.815], [9.593, 0.547, 13.833], [4.336, 9.635, 17.658], [4.384, 6.641, 23.508], [2.627, 7.939, 23.878], [9.625, 2.691, 23.889], [7.879, 7.896, 21.918], [0.809, 8.122, 19.631], [0.632, 10.145, 18.659], [9.634, 5.501, 23.931], [4.382, 5.17, 22.118], [4.69, 5.159, 14.386], [9.633, 7.942, 23.868], [4.096, 4.133, 15.993], [4.38, 2.642, 21.928], [2.632, 9.307, 22.403], [6.573, 6.709, 13.071], [3.292, 1.173, 19.241], [9.532, 3.867, 20.367], [6.301, 9.325, 20.147], [7.843, 8.152, 19.76], [9.634, 0.247, 23.929], [6.133, 5.495, 23.931], [10.169, 5.125, 16.803], [2.056, 8.154, 17.76], [6.155, 10.407, 18.315], [2.628, 0.244, 23.932], [5.569, 7.42, 15.684], [7.882, 5.174, 22.116], [0.885, 7.896, 21.914], [6.13, 2.687, 23.882], [9.631, 4.058, 22.412], [6.112, 3.973, 20.223], [9.616, 8.887, 20.334], [9.982, 7.707, 17.967], [5.322, 10.175, 10.012], [2.563, 10.213, 18.447], [3.098, 8.578, 15.083], [5.99, 4.938, 16.612], [6.076, 1.529, 19.552], [7.661, 1.198, 14.15], [7.334, 4.107, 14.623], [2.05, 8.194, 12.332], [6.709, 1.112, 16.882], [1.012, 6.067, 19.161], [2.571, 9.598, 13.705], [7.623, 8.256, 12.815], [0.67, 9.757, 13.761], [4.787, 6.763, 18.402], [0.315, 7.818, 13.521], [3.825, 10.004, 12.303], [6.308, 9.544, 12.325], [9.477, 10.246, 16.058], [0.922, 6.602, 16.914], [8.028, 3.973, 18.23], [7.001, 2.34, 15.394], [6.539, 5.864, 14.935], [4.932, 5.323, 12.565]]}, "structure_after_r2SCAN": {"cell_angstrom": [10.5, 10.5, 29.0], "elements": "O Si O O O Si Si Si Si O O Si O O Si O O Si O O O Si O O O O O Si Si Si O O O O O Si O Si O Si O O O Si Si O O O Si Si O O Si O Si O O O O O O Si O O Si O O O O O O Si Hf O O Hf O Hf O Hf O O Hf O Hf O O O O O Hf Hf Hf O O Hf O O O Hf O Hf O Hf O O O O Hf Hf Hf Hf O Hf O O O Hf O O O O O Hf O Hf O O O O Hf O O O O Hf O O O O O Hf O O O O Nb O O O O O O O O Nb Nb O O Li O O O Nb O Nb Nb Li", "tags": "000101101000011110101101111000110100010111000001100111101000011001010111222211211122221111112221221122221111221112222112212122111112211121222211111111111111111111111111", "positions_angstrom": [[9.705, 2.914, 5.143], [5.353, 4.503, 6.554], [2.316, 9.972, 5.667], [5.972, 3.746, 10.494], [0.91, 6.389, 7.483], [9.25, 9.423, 10.59], [5.083, 10.526, 11.634], [0.956, 6.766, 5.884], [1.538, 8.495, 10.815], [6.154, 0.969, 7.749], [7.594, 1.298, 5.581], [10.492, 2.656, 8.293], [0.578, 3.699, 7.198], [7.933, 8.503, 10.147], [4.646, 2.801, 10.713], [2.001, 4.815, 9.347], [1.839, 9.986, 10.175], [9.18, 1.547, 5.919], [5.115, 1.67, 11.78], [6.654, 5.392, 6.174], [0.973, 5.617, 11.576], [1.596, 1.889, 15.37], [1.204, 1.643, 8.671], [1.146, 3.074, 11.378], [8.069, 9.047, 14.337], [8.65, 2.841, 16.31], [9.195, 6.178, 10.048], [7.882, 5.614, 7.18], [3.874, 9.891, 6.204], [2.011, 6.292, 8.669], [-0.06, 8.356, 10.616], [6.522, 6.248, 9.887], [5.508, 2.968, 6.036], [9.204, 6.996, 12.544], [10.183, 0.298, 5.57], [0.75, 9.684, 6.133], [4.953, 0.424, 5.501], [7.927, 7.012, 9.476], [9.308, 1.839, 7.518], [1.929, 4.398, 10.928], [9.78, 0.12, 9.666], [2.55, 1.048, 14.375], [0.666, 5.363, 5.061], [6.073, 1.426, 6.183], [3.725, 6.947, 6.366], [9.153, 5.271, 6.335], [5.13, 4.514, 8.175], [3.529, 3.958, 11.248], [9.801, 5.845, 11.55], [10.303, 4.247, 5.876], [4.221, 5.457, 5.909], [9.798, 3.124, 9.677], [0.826, 0.124, 9.076], [9.549, 1.759, 12.17], [6.312, 4.733, 9.277], [3.804, 10.355, 7.768], [9.287, 4.35, 11.904], [2.442, 7.147, 5.43], [4.506, 8.368, 6.129], [0.769, 9.697, 7.766], [0.193, 8.203, 5.667], [9.063, 4.048, 17.293], [7.766, 6.848, 15.749], [7.91, 7.113, 7.83], [4.909, 0.551, 8.718], [0.067, 1.855, 14.862], [7.689, 4.542, 8.401], [4.288, 1.973, 9.353], [3.37, 6.848, 7.963], [2.081, 7.327, 9.887], [8.836, 9.816, 12.075], [9.998, 3.004, 11.313], [0.521, 6.939, 23.483], [0.513, 2.937, 21.915], [0.521, 5.462, 22.099], [4.019, 1.685, 23.495], [4.892, 2.786, 15.254], [9.833, 1.235, 17.408], [2.271, 5.789, 23.915], [0.497, 4.451, 19.694], [-0.143, 3.304, 18.115], [-0.073, 7.716, 15.536], [5.769, 4.349, 22.389], [5.771, 0.537, 23.921], [0.518, 1.682, 23.495], [7.517, 10.716, 22.101], [4.071, 4.02, 18.077], [2.328, 4.066, 20.272], [2.397, 6.193, 16.476], [2.106, 3.377, 15.632], [5.751, 5.51, 18.539], [4.052, 3.015, 19.766], [7.52, 6.938, 23.486], [4.016, 8.186, 21.907], [0.519, 10.717, 22.093], [7.534, 2.876, 19.799], [2.268, 2.979, 23.869], [7.514, 2.939, 21.909], [1.491, 1.1, 16.85], [8.549, 8.554, 16.404], [5.772, 8.228, 23.863], [7.518, 1.687, 23.493], [4.02, 10.714, 22.106], [2.269, 4.347, 22.393], [7.209, 9.234, 17.829], [8.474, 1.42, 18.891], [2.148, 9.494, 20.112], [7.189, 6.606, 19.288], [5.769, 9.6, 22.391], [9.268, 9.603, 22.379], [3.716, 7.87, 16.839], [9.348, 0.624, 13.821], [4.026, 9.844, 17.632], [4.02, 6.933, 23.49], [2.263, 8.231, 23.86], [9.262, 2.983, 23.871], [7.515, 8.188, 21.9], [0.456, 8.404, 19.644], [0.314, 10.395, 18.636], [9.27, 5.794, 23.913], [4.019, 5.462, 22.1], [4.428, 5.357, 14.358], [9.27, 8.234, 23.85], [3.811, 4.314, 15.96], [4.016, 2.935, 21.91], [2.268, 9.6, 22.385], [6.424, 6.852, 13.054], [3.044, 1.388, 19.174], [9.175, 4.148, 20.354], [5.954, 9.606, 20.124], [7.487, 8.416, 19.752], [9.27, 0.539, 23.911], [5.77, 5.787, 23.914], [9.863, 5.37, 16.834], [1.747, 8.391, 17.772], [5.813, 10.668, 18.299], [2.265, 0.537, 23.914], [5.247, 7.585, 15.683], [7.519, 5.466, 22.098], [0.522, 8.188, 21.896], [5.766, 2.98, 23.864], [9.267, 4.351, 22.394], [5.763, 4.239, 20.208], [9.254, 9.173, 20.311], [9.661, 7.961, 17.984], [5.255, 10.181, 10.028], [2.248, 10.435, 18.408], [2.828, 8.778, 15.099], [5.72, 5.101, 16.598], [5.763, 1.804, 19.519], [7.444, 1.383, 14.136], [7.06, 4.312, 14.591], [1.899, 8.282, 12.35], [6.415, 1.358, 16.863], [0.688, 6.338, 19.173], [2.371, 9.768, 13.687], [7.55, 8.324, 12.779], [0.477, 9.884, 13.749], [4.477, 6.964, 18.404], [0.171, 7.913, 13.57], [3.729, 10.078, 12.332], [6.236, 9.612, 12.318], [9.175, 10.468, 16.069], [0.636, 6.832, 16.952], [7.714, 4.194, 18.212], [6.742, 2.54, 15.353], [6.256, 6.054, 14.957], [4.768, 5.506, 12.552]]}, "run_times": ["melt and quench of 2 cells with the learned potential PET-MAD, 64 runs (168 atoms): 2,368 to 6,025 s each on 4 vCPUs (AMD EPYC, Intel Xeon).", "r²SCAN relaxation, 128 runs (168 atoms): 86 to 1,017 s each on 16 vCPUs (AMD EPYC, Intel Xeon).", "HSE06 single point, 4 runs (168 atoms): 381 to 480 s each on 16 vCPUs (AMD EPYC)."]}